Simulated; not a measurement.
{"formula": "LaCoGe3", "space_group": "I4mm", "property": "relaxed structure and ground state", "method": {"name": "BLYP", "program": "dft", "in_general": "The crystal is relaxed with density functional theory in a plane-wave PAW code, using BLYP, a GGA functional, with spin. DFT starts from a learned potential's guess (PET-MAD or PET-OMat) where that lies near the starting structure, and from the starting structure too where the guess goes far. A few collinear magnetic orders are tried wherever a moment survives, and the relaxation keeps the starting symmetry unless such an order lowers it. All this is at 0 K, for perfectly ordered crystals, without zero-point energy, spin–orbit coupling, a Hubbard U or long-range dispersion forces."}, "structure": {"cell": {"a": 4.464, "c": 10.155}, "sites": [["La", "2a", 0, 0, 0], ["Co", "2a", 0, 0, 0.3294], ["Ge", "2a", 0, 0, 0.5601], ["Ge", "4b", 0, 0.5, 0.2394]], "relaxed_in": "BLYP", "starting_structure": "a measured one from the Crystallography Open Database", "before_relaxation": {"space_group": "I4mm", "cell": {"a": 4.35, "c": 9.868}, "sites": [["La", "2a", 0, 0, 0], ["Co", "2a", 0, 0, 0.3361], ["Ge", "2a", 0, 0, 0.5659], ["Ge", "4b", 0, 0.5, 0.2353]]}}, "values": {"volume_Å3_per_atom": 20.24, "density_g_per_cm3": 6.82, "formation_energy_eV_per_atom": -0.476, "band_gap_eV": 0.0, "magnetic_order": "none"}, "measured": ["Measured at an unlisted temperature: a = 4.350 Å and c = 9.868 Å (Pecharsky et al., Physical Review B 47, 11839, 1993; COD 1527923). The relaxed volume is 8.4% larger. In the measured cell, the relaxed fractional coordinates put every atom within 0.06 Å of its measured place."], "notes_on_the_results": {"notes": ["Relaxed LaCoGe₃: space group I4mm, 5 atoms in the primitive cell, 20.24 Å³ per atom, 6.82 g/cm³", "Neighbours: La has 12 Ge (4 at 3.22, 4 at 3.30 and 4 at 3.46 Å) and 5 Co (1 at 3.35 and 4 at 3.60 Å). Co has 5 Ge (1 at 2.34 and 4 at 2.41 Å) and 5 La (1 at 3.35 and 4 at 3.60 Å). Ge1 has 1 Co at 2.34 Å, 4 Ge at 2.88 Å and 4 La at 3.22 Å. Ge2 has 2 Co at 2.41 Å (135° apart), 6 Ge (2 at 2.88 and 4 at 3.16 Å) and 4 La (2 at 3.30 and 2 at 3.46 Å).", "Formation energy: −0.476 eV per atom, from double hcp La (space group P6_3/mmc), ferromagnetic hcp Co (space group P6_3/mmc) and Ge (space group Fd-3m).", "Magnetism: no moments. No lower state came from starting with parallel or opposed spins.", "Band gap (BLYP): none, so it is a metal. The density of states at the Fermi level, averaged over about 0.1 eV, is 0.41 per eV per atom."]}, "run_times": {"this_calculation": ["BLYP single point, 11 runs: from 10 s (5 atoms, 400 k-points, light settings) to 44 s (10 atoms, 216 k-points, spin-polarised, light settings) on 4 vCPUs, summing to 4.1 min.", "BLYP single point (10 atoms, 256 k-points, spin-polarised, light settings): 10 s on 16 vCPUs (AMD EPYC).", "BLYP relaxation (5 atoms, 400 k-points, 6 steps): 17 s on 4 vCPUs (Intel Xeon).", "BLYP single point with band energies (5 atoms, 512 k-points, bands at 199 k-points): 19 s on 4 vCPUs (AMD EPYC).", "Together these used 22 vCPU-minutes."]}}